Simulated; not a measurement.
{"material": "amorphous P₀.₈Be₀.₂O₁.₃₄N₀.₅₇ on GaN", "family": "amorphous insulators on GaN and silicon carbide", "design": {"channel": "GaN", "host": "P", "guest": "Be", "share": 0.2, "nitrogen": 0.3}, "what": "one cell of amorphous P₀.₈Be₀.₂O₁.₃₄N₀.₅₇", "formula": "Be8N22O55P32", "method": "Quenched from the melt with the learned potential PET-MAD, which also gave the vibrations, and relaxed with its cell in r²SCAN (our DFT code). The gap with vibrations is from one snapshot, so its difference from the gap at rest is noisy. A gap is at Γ. It passes over one filled level for every 20 anions, and up to as many empty ones that are spread over fewer than ten atoms. The optical permittivity is from r²SCAN in VASP.", "check_against_measurements": {"summary": "Barriers for holes were compared with 18 photoemission values from three groups, mostly of simple oxides on GaN. A change of insulator within one group's values was 0.63 eV off, against 1.03 eV for predicting no change, but among the metal oxides alone it was hardly better than predicting no change. Barriers for electrons failed the same check (1.6 eV off, no better than no change), and oxynitrides, the interface's own dipole and the other properties are unchecked.", "properties": {"barrier for holes": {"bar": "missed, with an error in a change of 0.63 eV, where 0.5 was allowed and predicting no change gives 1.03", "least_change_taken_as_resolved": "0.65 eV"}}, "failed": {"barrier for electrons": "an error in a change of 1.63 eV, against a bar of 0.50 and 1.60 for predicting no change"}}, "known_limit": "Against 12 measured cases on GaN and SiC, ten of this method's conduction edges were within about 0.8 eV, as often high as low. MgO's was about 3 eV too low, and that of an oxide of Al and Ti 1.5 eV too high. So a change in the barrier for electrons between insulators was no better than predicting none.", "caveats": ["By our own rule, a cell is partly crystallised if its cations' strongest Bragg peak is over half a perfect crystal's. Glassy ones have 0.15 to 0.4 of it, and some lie between.", "The hybrid's gaps of these glasses can miss those of real films by about 2 eV either way. Silica's is 9.9 eV against a measured 8.9 (Afanas'ev and Stesmans, 2000), and MgO's barriers on GaN are 2.3 eV for holes and 0.1 for electrons, against a measured 1.2 and 2.8 (Supardan and colleagues, 2019)."], "quench_ps": 15.0, "partly_crystallised": false, "density_g_cm3": 2.338, "optical_permittivity_zz": 2.532, "gap_ev": {"r2scan": 5.103, "hse06": 6.185, "dielectric_dependent_pbe0": 8.389, "dielectric_dependent_pbe0_with_vibrations": 8.176}, "cations": {"Be": {"anions_around": 3.5, "median_bond_angstrom": 1.591}, "P": {"anions_around": 3.969, "median_bond_angstrom": 1.572}}, "largest_force_left_ev_angstrom": 0.047, "structure_from_learned_potential": {"lattice_angstrom": [[11.703, 0.0, 0.0], [0.0, 11.703, 0.0], [0.0, 0.0, 11.703]], "sites_fractional": [["O", 0.2214, 0.9758, 0.8263], ["P", 0.2129, 0.0026, 0.5042], ["O", 0.2914, 0.5914, 0.7558], ["O", 0.8956, 0.643, 0.1201], ["P", 0.4561, 0.8781, 0.0433], ["O", 0.1802, 0.741, 0.328], ["P", 0.1505, 0.6121, 0.2738], ["O", 0.7521, 0.8818, 0.9242], ["O", 0.727, 0.0237, 0.1007], ["Be", 0.0453, 0.3808, 0.8912], ["O", 0.2901, 0.3983, 0.6726], ["O", 0.4765, 0.8336, 0.3541], ["N", 0.6297, 0.5124, 0.1342], ["O", 0.2322, 0.1778, 0.3213], ["O", 0.6046, 0.1136, 0.2547], ["N", 0.9244, 0.2852, 0.8836], ["N", 0.5424, 0.9099, 0.1572], ["O", 0.7642, 0.4238, 0.5145], ["P", 0.945, 0.2541, 0.3937], ["P", 0.9289, 0.1559, 0.8429], ["O", 0.279, 0.1876, 0.0496], ["O", 0.6722, 0.3183, 0.3517], ["O", 0.1179, 0.686, 0.5291], ["O", 0.814, 0.5704, 0.9009], ["N", 0.1424, 0.115, 0.5153], ["P", 0.8492, 0.4805, 0.6061], ["P", 0.4221, 0.4751, 0.9598], ["O", 0.7468, 0.381, 0.9893], ["P", 0.182, 0.2686, 0.065], ["Be", 0.482, 0.8812, 0.7088], ["O", 0.8836, 0.2102, 0.506], ["P", 0.4183, 0.6367, 0.782], ["N", 0.6232, 0.7041, 0.2404], ["Be", 0.3106, 0.0561, 0.0641], ["P", 0.7556, 0.4134, 0.381], ["O", 0.6101, 0.8938, 0.7574], ["N", 0.1341, 0.9873, 0.2522], ["P", 0.1111, 0.9814, 0.8989], ["O", 0.2597, 0.9653, 0.6235], ["P", 0.4434, 0.7937, 0.4779], ["O", 0.4132, 0.9911, 0.9975], ["N", 0.5365, 0.4086, 0.9605], ["O", 0.2697, 0.302, 0.4876], ["P", 0.9743, 0.7698, 0.8597], ["N", 0.9041, 0.3719, 0.6629], ["P", 0.6416, 0.0073, 0.1951], ["O", 0.6173, 0.2896, 0.128], ["P", 0.6483, 0.8348, 0.8632], ["N", 0.3262, 0.4163, 0.8872], ["P", 0.79, 0.6362, 0.7937], ["P", 0.3181, 0.446, 0.189], ["O", 0.9281, 0.1578, 0.7093], ["O", 0.419, 0.9905, 0.7528], ["O", 0.3127, 0.7681, 0.4884], ["N", 0.3571, 0.5036, 0.4857], ["P", 0.0001, 0.7175, 0.0987], ["P", 0.2637, 0.4266, 0.5416], ["O", 0.1307, 0.889, 0.4841], ["O", 0.4193, 0.7613, 0.7574], ["N", 0.1566, 0.9789, 0.0272], ["O", 0.0897, 0.2181, 0.151], ["O", 0.7283, 0.2242, 0.6565], ["P", 0.9603, 0.1757, 0.1719], ["O", 0.8381, 0.0834, 0.8977], ["O", 0.2806, 0.1611, 0.7277], ["N", 0.3036, 0.992, 0.4058], ["O", 0.8799, 0.3683, 0.3525], ["O", 0.9326, 0.5601, 0.5498], ["O", 0.6752, 0.7067, 0.8269], ["O", 0.954, 0.4437, 0.0036], ["P", 0.8723, 0.3362, 0.0021], ["P", 0.072, 0.9584, 0.1379], ["P", 0.1798, 0.7689, 0.458], ["N", 0.999, 0.8444, 0.1348], ["N", 0.9299, 0.1578, 0.3009], ["N", 0.0688, 0.3007, 0.4114], ["O", 0.3402, 0.0398, 0.1947], ["O", 0.0559, 0.5697, 0.3489], ["O", 0.3954, 0.3631, 0.2407], ["Be", 0.6134, 0.5338, 0.6507], ["P", 0.6346, 0.5689, 0.2536], ["P", 0.6264, 0.4002, 0.0609], ["P", 0.2515, 0.4605, 0.7877], ["O", 0.1462, 0.4738, 0.5391], ["N", 0.2623, 0.5443, 0.2623], ["O", 0.2115, 0.3827, 0.1276], ["O", 0.1233, 0.4572, 0.8037], ["O", 0.5057, 0.5676, 0.718], ["N", 0.7525, 0.5571, 0.6841], ["N", 0.0221, 0.8915, 0.8487], ["O", 0.1082, 0.6502, 0.1513], ["O", 0.051, 0.1012, 0.8693], ["O", 0.4846, 0.8728, 0.5665], ["N", 0.0108, 0.6866, 0.9588], ["P", 0.4809, 0.5381, 0.4596], ["Be", 0.6261, 0.247, 0.2492], ["Be", 0.0566, 0.5638, 0.491], ["P", 0.8483, 0.2503, 0.6363], ["N", 0.7382, 0.5356, 0.3326], ["O", 0.1275, 0.3002, 0.9554], ["O", 0.3793, 0.7869, 0.0793], ["O", 0.5143, 0.5375, 0.3306], ["N", 0.8894, 0.7288, 0.7659], ["N", 0.8743, 0.255, 0.1077], ["O", 0.5495, 0.8258, 0.9532], ["P", 0.1718, 0.2208, 0.4356], ["Be", 0.905, 0.5737, 0.9985], ["O", 0.4356, 0.6074, 0.9119], ["O", 0.3739, 0.5115, 0.0815], ["Be", 0.7791, 0.9999, 0.9799], ["P", 0.5797, 0.8221, 0.2622], ["P", 0.2532, 0.0422, 0.2888], ["P", 0.3028, 0.0394, 0.7337], ["O", 0.6754, 0.9165, 0.2964], ["O", 0.4986, 0.6745, 0.4919], ["O", 0.9667, 0.0517, 0.1155], ["O", 0.5728, 0.4873, 0.533]]}, "structure_after_r2scan": {"lattice_angstrom": [[11.685, -0.075, 0.35], [-0.075, 11.741, -0.257], [0.35, -0.257, 11.673]], "sites_fractional": [["O", 0.2063, 0.9619, 0.7821], ["P", 0.2221, 0.0098, 0.5004], ["O", 0.2901, 0.5942, 0.7728], ["O", 0.891, 0.6439, 0.1213], ["P", 0.4623, 0.8876, 0.0551], ["O", 0.1771, 0.7522, 0.3403], ["P", 0.1421, 0.6264, 0.2777], ["O", 0.7551, 0.8752, 0.9257], ["O", 0.7326, 0.0233, 0.1007], ["Be", 0.0503, 0.3713, 0.893], ["O", 0.2899, 0.4046, 0.6694], ["O", 0.489, 0.8403, 0.3704], ["N", 0.6412, 0.5114, 0.132], ["O", 0.2199, 0.1767, 0.3209], ["O", 0.6085, 0.1159, 0.2591], ["N", 0.9298, 0.2765, 0.8792], ["N", 0.5481, 0.9073, 0.1685], ["O", 0.7597, 0.4226, 0.5134], ["P", 0.9387, 0.2518, 0.3938], ["P", 0.925, 0.1482, 0.8304], ["O", 0.2912, 0.2002, 0.0438], ["O", 0.6745, 0.3194, 0.3468], ["O", 0.1201, 0.6886, 0.5411], ["O", 0.801, 0.565, 0.9101], ["N", 0.1433, 0.1159, 0.5218], ["P", 0.8436, 0.4729, 0.6072], ["P", 0.4271, 0.4743, 0.9586], ["O", 0.7459, 0.3645, 0.9864], ["P", 0.1857, 0.2714, 0.0592], ["Be", 0.4829, 0.8805, 0.7266], ["O", 0.8644, 0.2056, 0.5002], ["P", 0.4174, 0.6406, 0.7923], ["N", 0.6311, 0.7034, 0.2512], ["Be", 0.361, 0.0927, 0.0679], ["P", 0.7578, 0.4138, 0.3787], ["O", 0.6097, 0.8905, 0.7728], ["N", 0.1372, 0.9898, 0.2246], ["P", 0.1033, 0.9716, 0.8725], ["O", 0.3055, 0.9979, 0.5986], ["P", 0.4506, 0.7899, 0.4888], ["O", 0.4511, 0.0054, 0.0072], ["N", 0.5405, 0.4078, 0.96], ["O", 0.2627, 0.304, 0.4865], ["P", 0.9748, 0.7534, 0.8536], ["N", 0.8956, 0.3653, 0.6587], ["P", 0.6475, 0.0073, 0.1997], ["O", 0.6027, 0.2912, 0.1293], ["P", 0.6493, 0.829, 0.8714], ["N", 0.3348, 0.4161, 0.8823], ["P", 0.7832, 0.6233, 0.8006], ["P", 0.3071, 0.4533, 0.1876], ["O", 0.9164, 0.1522, 0.6974], ["O", 0.4172, 0.9918, 0.7652], ["O", 0.3181, 0.7703, 0.4927], ["N", 0.3539, 0.505, 0.4816], ["P", 0.9951, 0.7196, 0.0959], ["P", 0.2589, 0.4299, 0.5412], ["O", 0.1428, 0.8934, 0.516], ["O", 0.4157, 0.7657, 0.7799], ["N", 0.1461, 0.9753, 0.9963], ["O", 0.0938, 0.2198, 0.1484], ["O", 0.7156, 0.2214, 0.6667], ["P", 0.962, 0.1777, 0.1654], ["O", 0.8322, 0.079, 0.8899], ["O", 0.2838, 0.1642, 0.7517], ["N", 0.2917, 0.9868, 0.3841], ["O", 0.8833, 0.3672, 0.3517], ["O", 0.9292, 0.555, 0.5558], ["O", 0.6717, 0.701, 0.8304], ["O", 0.9505, 0.4406, 0.9994], ["P", 0.8727, 0.3299, 0.9993], ["P", 0.0708, 0.9606, 0.115], ["P", 0.184, 0.773, 0.4725], ["N", 0.9915, 0.8494, 0.122], ["N", 0.9297, 0.1579, 0.2949], ["N", 0.0592, 0.2962, 0.4262], ["O", 0.3492, 0.0602, 0.1916], ["O", 0.0484, 0.5812, 0.357], ["O", 0.3729, 0.3686, 0.2423], ["Be", 0.6082, 0.5271, 0.6484], ["P", 0.6423, 0.5671, 0.2547], ["P", 0.6257, 0.3968, 0.0596], ["P", 0.2559, 0.461, 0.7925], ["O", 0.142, 0.4774, 0.5442], ["N", 0.2533, 0.558, 0.2588], ["O", 0.205, 0.3924, 0.1181], ["O", 0.1277, 0.4539, 0.8147], ["O", 0.501, 0.5762, 0.7125], ["N", 0.7433, 0.5441, 0.691], ["N", 0.016, 0.8752, 0.8324], ["O", 0.1003, 0.6639, 0.1587], ["O", 0.044, 0.0887, 0.8408], ["O", 0.4913, 0.861, 0.5848], ["N", 0.0093, 0.6781, 0.955], ["P", 0.481, 0.5345, 0.4575], ["Be", 0.6268, 0.248, 0.2458], ["Be", 0.0549, 0.567, 0.4977], ["P", 0.8359, 0.2445, 0.6359], ["N", 0.7428, 0.5342, 0.3318], ["O", 0.1305, 0.2889, 0.9507], ["O", 0.3656, 0.8141, 0.0869], ["O", 0.52, 0.5293, 0.3272], ["N", 0.8899, 0.7045, 0.7659], ["N", 0.8775, 0.2567, 0.1076], ["O", 0.5512, 0.817, 0.9675], ["P", 0.1639, 0.2199, 0.4411], ["Be", 0.9, 0.5701, 0.9972], ["O", 0.4427, 0.6058, 0.9166], ["O", 0.3765, 0.5122, 0.0827], ["Be", 0.7815, 0.9959, 0.9762], ["P", 0.5893, 0.8231, 0.2699], ["P", 0.2475, 0.0455, 0.2751], ["P", 0.3092, 0.0442, 0.7313], ["O", 0.6853, 0.9204, 0.296], ["O", 0.5019, 0.6702, 0.4883], ["O", 0.9682, 0.0561, 0.1026], ["O", 0.5673, 0.4827, 0.5289]]}, "run_times": ["r²SCAN and HSE06 on the channel's crystal in our DFT code (4 atoms): 11 s on 16 vCPUs (Intel Xeon).", "melt, quench and vibrations of the glass with PET-MAD, 6 runs (117 atoms): 3,061 to 3,992 s each on 4 vCPUs (AMD EPYC).", "r²SCAN relaxation of the glass in our DFT code, 6 runs (117 atoms): 404 to 1,073 s each on 16 vCPUs (Intel Xeon).", "levels of the glass in our DFT code, once with HSE06 and twice with dielectric-dependent PBE0, 6 runs (117 atoms): 162 to 527 s each on 16 vCPUs (AMD EPYC, Intel Xeon).", "melt and quench of the insulator on the channel with PET-MAD, 10 runs (307 atoms): 1,190 to 2,684 s each on 16 vCPUs (AMD EPYC, Intel Xeon).", "r²SCAN relaxation of the stack in our DFT code, 10 runs (397 atoms): 537 to 1,318 s each on 16 vCPUs (AMD EPYC, Intel Xeon)."]}